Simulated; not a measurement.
{"formula": "K2AgNbS4", "space_group": "Fddd", "property": "effective masses", "method": {"name": "r²SCAN+rVV10 without spin–orbit coupling or phonons, as the bare bands' conductivity masses, averaged over each edge's carriers at 300 K", "program": "The DFT code and BoltzTraP2 26.3.1", "known_error": "In our tests against HSE06 with spin–orbit coupling, r²SCAN's mean masses were 8% off for the electrons of 12 semiconductors and 13% off for the holes of nine, which were mostly too light."}, "notes": ["A carrier's mass is the harmonic mean over directions.", "The distance to the next band is the least at one k-point, among the states within 0.1 eV of the edge.", "Coordinates of k are in the reciprocal axes of the conventional cell.", "The remaining notes are on the crystal's structure and ground state.", "A crystal with this formula and space group has been made, but this one began from another, predicted structure, and needn't have the same arrangement of atoms.", "r²SCAN+rVV10 puts Cu's and Ag's filled d levels too high, so such a compound's gap is typically 0.6 to 1.1 eV too narrow, and can close."], "values": {"electron_mass_mₑ": 1.9, "electron_masses_by_direction_mₑ": {"along b": 1.3, "along a": 2.3, "along c": 2.7}, "electron_density_of_states_mass_mₑ": 1.8, "effective_density_of_conduction_states_at_300_K_per_cm3": 6.3e+19, "conduction_bottom_at": "Γ", "distance_to_the_next_conduction_band_eV": 0.01, "hole_mass_mₑ": 1.4, "hole_masses_by_direction_mₑ": {"along a": 0.93, "along c": 1.1, "along b": 4.3}, "hole_density_of_states_mass_mₑ": 2.5, "effective_density_of_valence_states_at_300_K_per_cm3": 1e+20, "valence_top_at": "near k = (0.55, 0, 0)", "distance_to_the_next_valence_band_eV": 0.41}, "structure": {"origin_choice": 2, "cell": {"a": 5.804, "b": 13.043, "c": 23.17}, "sites": [["K", "16g", 0.125, 0.125, 0.3035], ["Ag", "8a", 0.125, 0.125, 0.125], ["Nb", "8b", 0.125, 0.125, 0.625], ["S", "32h", 0.0962, 0.2694, 0.8181]], "relaxed_in": "r²SCAN+rVV10", "starting_structure": "a calculated one from the Alexandria database"}, "ground_state": {"method": "r²SCAN+rVV10", "program": "dft", "energy_above_hull_meV_per_atom": 37, "magnetic_order": "none"}, "notes_on_the_results": {"notes": ["The remaining notes are on the crystal's structure and ground state.", "The crystal lies 37 meV per atom above another structure of this formula, one from the Materials Project in space group Fddd too but with its atoms arranged differently."]}, "run_times": {"this_property": ["r²SCAN+rVV10 single point with band energies, 5 runs (16 atoms, 20 k-points): from 11 s (bands at 42 k-points) to 62 s (bands at 320 k-points) on 16 vCPUs, summing to 2.7 min.", "BoltzTraP2, band interpolation and Boltzmann transport (16 atoms, 6 bands, 475 irreducible k-points): 3 s on 4 vCPUs (AMD EPYC).", "Together these used 43 vCPU-minutes."]}}